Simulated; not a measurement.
{"formula": "Ti5Si2P2", "space_group": "Cmce", "property": "optical response and colour of a metal", "method": {"name": "r²SCAN", "program": "dft", "known_error": "In our tests on 21 metals, its reflectance near 633 nm missed the measured one by 4 percentage points in the median, but by 19 to 28 in copper, TiN and AuAl₂, and in an earlier test by 38 in VN."}, "notes": ["The spectrum is that of independent particles, without local fields or spin–orbit coupling. The free electrons' damping isn't calculated, but taken as 0.1 eV. The transitions between bands are smeared by 0.1 eV, and their lifetimes, which would smooth peaks and dips, are left out.", "A reflectance is a flat surface's at normal incidence, and the colour is that of its mirror reflection in daylight. They and ε are means over polarisations. The film is free-standing and has that mean ε, and the sunlight is AM1.5G. The sphere is far smaller than the wavelength, and a value for a range is a mean over photon energy.", "The lowest plasmon is taken as the first energy at which ε₁ rises through zero with an ε₂ under 2, or under 5 if that zero is sharp. The strongest peak of energy loss can lie far higher. Over 8 eV ε₁ often grazes zero, so the plasmon can be many eV wide, and another zero could have counted. Its energy hasn't been tested against measurement."], "structure": {"cell": {"a": 12.469, "b": 6.605, "c": 6.531}, "sites": [["Ti", "4a", 0, 0, 0], ["Ti", "16g", 0.1393, 0.165, 0.3359], ["Si", "8f", 0, 0.1291, 0.6277], ["P", "8d", 0.201, 0, 0]], "relaxed_in": "r²SCAN", "starting_structure": "a guess, made by putting other elements into another crystal's structure, and relaxing or resizing it with learned potentials"}, "values": {"unscreened_plasma_energy_of_free_electrons_eV": 2.02, "least_unscreened_plasma_energy_over_polarisations_eV": 1.73, "polarisation_of_plasmon_and_onset": "along a", "lowest_plasmon_eV": 19.37, "interband_onset_eV": null, "reflectance_percent": {"450 nm": 43, "550 nm": 44, "633 nm": 47, "650 nm": 48}, "permittivity_at_633_nm": {"ε1": 1.9, "ε2": 15}, "interband_ε2": {"0.5 eV": 71, "0.75 eV": 51, "1 eV": 39, "1.25 eV": 29, "1.5 eV": 22, "2 eV": 15, "3 eV": 15, "5 eV": 11}, "colour_CIELAB": {"L*": 73, "a*": 3, "b*": 1, "C*": 3}, "sunlight_absorbed_by_an_opaque_piece_percent": 46, "daylight_through_a_10_nm_film_percent": 31, "width_of_hyperbolic_range_eV": 0.0, "absorption_of_a_small_sphere_in_water_um2_per_um3": {"400 to 700 nm": 14, "700 to 1350 nm": 5.8}, "mean_interband_ε2_from_800_to_2500_nm": 40}, "ground_state": {"method": "r²SCAN", "program": "dft", "energy_above_hull_meV_per_atom": 0, "magnetic_order": "none"}, "notes_on_the_results": {"notes": ["The free electrons' plasma energy is 2.02 eV (2.2 along a, 2.1 along b and 1.7 along c). The plasmon is given for light polarised along a, where the crystal conducts best. That polarisation's ε₁ first rises through zero at 0.14 eV, but with an ε₂ of 311 that is too damped to count as a plasmon. The lowest zero that is sharp, or has little loss, is the plasmon at 19.37 eV.", "For light polarised along a, the ε₂ of the transitions between bands is already over 1 at 0.3 eV, the lowest energy that is looked at, so no onset is given. A clear window, in which it stays under 1 just above the plasmon, is looked for only where the plasmon lies under 5 eV.", "The absorption of a small sphere of it in water has no strong, clear peak between 0.5 and 5 eV, but rises to 43 μm² per μm³ by 5 eV. The sphere's plasmon needs ε₁ near −3.5 and a small ε₂.", "From 5.70 eV to 6.63 eV, ε₁ is negative for one polarisation and positive for another, and that is the widest of several such stretches. But to count as hyperbolic it has to be larger in size than ε₂ in both, and no such range is 0.05 eV wide. Within that stretch it comes nearest at 6.39 eV, where ε is −1.6 + 10i along a, 1.4 + 9.2i along b and −0.54 + 9.1i along c."]}, "run_times": {"this_property": ["r²SCAN single point with independent-particle optics (18 atoms, 240 k-points, 120-point k-mesh for the optics, 211 bands, k·p interpolation between the k-points): 52 s on 16 vCPUs (AMD EPYC)."]}}